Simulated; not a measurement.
{"formula": "FeSeO4", "space_group": "Pmn2_1", "property": "Bader charges", "method": {"name": "r²SCAN+U (U = 2.5 eV on Fe), with Bader's analysis of the density", "program": "our DFT code", "known_error": "In our tests on over 100 crystals, our DFT code's and VASP's mean charges of an element differed by 0.01 e in the median, and by about 0.3 e at most, in perchlorates, where our DFT code's match a calculation with all the electrons."}, "notes": ["Sites are numbered by element in the order of the structure's list, and are given only where an element's atoms differ by 0.05 e or more.", "A Bader charge is not an oxidation state: in a salt it's usually smaller, and in an alloy it also counts how the atoms share the space.", "Our own script averages the atoms' charges, and gives any maximum of the density on a bond between two like atoms of a non-metal or metalloid to those atoms.", "The remaining notes are on the crystal's structure and ground state.", "In our tests on oxides, the gap in r²SCAN with a U missed measured ones by 0.5 eV on average, and was about as often too wide as too narrow.", "r²SCAN+U can choose the wrong magnetic order, or give one to a crystal that really has none."], "structure": {"cell": {"a": 6.103, "b": 4.963, "c": 4.833}, "sites": [["Fe", "2a", 0, 0.0682, 0], ["Se", "2a", 0, 0.6575, 0.4422], ["O", "2a", 0, 0.3465, 0.3389], ["O", "2a", 0, 0.6883, 0.7784], ["O", "4b", 0.2102, 0.8287, 0.3045]], "relaxed_in": "r²SCAN+U (U = 2.5 eV on Fe)", "starting_structure": "a calculated one from the Alexandria database"}, "values": {"mean_charges_e": {"Fe": 1.57, "Se": 2.97, "O": -1.13}, "charges_of_unlike_sites_e": {"O1": -1.11, "O2": -1.1, "O3": -1.16}, "mean_basin_volumes_Å3": {"Fe": 10.1, "Se": 8.1, "O": 13.7}}, "ground_state": {"method": "r²SCAN+U", "program": "our DFT code", "energy_above_hull_meV_per_atom": 116, "magnetic_order": "antiferromagnetic"}, "notes_on_the_results": {"notes": ["The remaining notes are on the crystal's structure and ground state.", "Another structure of this formula, one from the Materials Project in space group Cmcm, lies 40 meV per atom below the crystal."]}, "run_times": {"this_property": ["Our DFT code, r²SCAN+U single point with Bader charges (24 atoms, 120 k-points, spin-polarised): 49 s on 16 vCPUs (AMD EPYC)."]}}